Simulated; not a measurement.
{"formula": "YPd5Ga2", "space_group": "I4/mmm", "property": "plasma frequency and Fermi velocity", "method": {"name": "r²SCAN", "program": "The DFT code and BoltzTraP2 26.3.1", "known_error": "In our tests on 28 metals, its plasma frequencies missed the measured ones by 13% in the median and were mostly too high, most of all in the magnets Fe and FeSn, at 1.7 and 2.6 times the measured."}, "notes": ["BoltzTraP2 interpolated the bands from 161 irreducible k-points. The sums over the Fermi surface are at 300 K, without spin–orbit coupling. The plasma frequency is Drude's, unscreened. All electrons are taken to have one mean free path λ, which isn't calculated. Correlations that make electrons heavier are left out."], "structure": {"cell": {"a": 4.124, "c": 14.904}, "sites": [["Y", "2a", 0, 0, 0], ["Pd", "2b", 0, 0, 0.5], ["Pd", "8g", 0, 0.5, 0.1433], ["Ga", "4e", 0, 0, 0.2542]], "relaxed_in": "r²SCAN", "starting_structure": "a calculated one, made by putting other elements into a structure from the Materials Project or the Crystallography Open Database and relaxing it with the learned potential PET-OMat"}, "values": {"plasma_frequency_eV": 3.9, "rms_fermi_velocity_1e5_m_per_s": 6.34, "resistivity_times_mean_free_path_1e-16_ohm_m2": 22.0, "lowest_plasma_frequency_eV": 3.07, "highest_plasma_frequency_eV": 4.26, "resistivity_times_mean_free_path_along_best_axis_1e-16_ohm_m2": 18.3, "resistivity_times_mean_free_path_along_worst_axis_1e-16_ohm_m2": 37.5}, "ground_state": {"method": "r²SCAN", "program": "dft", "energy_above_hull_meV_per_atom": 10, "magnetic_order": "none"}, "notes_on_the_results": {"notes": ["The plasma frequency is 4.26 eV in the ab plane and 3.07 along c, with a root mean square of 3.90. On their own k-mesh, these sums have 0.23 states per eV and atom at the Fermi level.", "The resistivity times λ is 18.3 × 10⁻¹⁶ Ω m² in the ab plane and 37.5 along c, with a harmonic mean of 22.0."]}, "run_times": {"this_property": ["r²SCAN single point with band energies, 2 runs (8 atoms, 400 k-points): 16 s (bands at 65 k-points) and 20 s (bands at 161 k-points) on 4 vCPUs (AMD EPYC).", "r²SCAN single point with band energies (8 atoms, 400 k-points, bands at 320 k-points): 13 s on 16 vCPUs (AMD EPYC).", "BoltzTraP2, band interpolation and Boltzmann transport, 2 runs (8 atoms, 4 bands): 8 s (65 irreducible k-points) and 8 s (161 irreducible k-points) on 4 vCPUs (Intel Xeon).", "Together these used 6.9 vCPU-minutes."]}}